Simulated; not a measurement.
{"fragment": "BH2OC(CH3)(CHC(CH3)(O))", "formula": "BC5H9O2", "face": "Pt(111)", "about": "Part of a network of reactions for the thermal atomic layer deposition of Pt on itself. The slab was cut from the crystal at rev-vdW-DF2's lattice (a = 3.954 Å), and is 6.8 Å thick, with its lowest 50% of atoms held. In rev-vdW-DF2's tests of this slab with Cl, CO and an adatom, a finer k-mesh than the energies' moved an energy of adsorption by up to 0.02 eV (1.5%), a wider cell (where the site was the same) by 0.03 eV (1.7%), and more held layers by 0.04 eV (2.7%), where the percentages are of those energies' mean size.", "method": "Plane-wave PAW DFT. rev-vdW-DF2 made the structures and vibrations, from starts that learned potentials proposed, and r²SCAN+rVV10, optB88-vdW and RPBE are single points on those structures. optB88-vdW is close kin to rev-vdW-DF2, so their agreement shows little, and RPBE has no dispersion, so it binds large fragments too weakly. A star marks what is adsorbed. Each fragment is alone in its cell on a clean face, where a film that grows is crowded and rough. Energies are electronic, with no zero-point energy unless they say so. The slab is Pt76, with its lowest 38 atoms held, in a cell of 1.29 nm² by 25 Å, with a dipole correction. Its k-mesh is 2×2 shifted for structures and 3×3 shifted for energies, which are extrapolated from a Gaussian smearing of 0.2 eV. Each energy had a search for lower electronic states. rev-vdW-DF2's also tested for a magnet, and the other methods have spin only where it found one. Free molecules and solids were relaxed in rev-vdW-DF2 too, in cells and meshes of their own, and each method has one cutoff for them and the slab. Atoms count as bonded within 1.22 times the sum of their covalent radii plus 0.1 Å, and hollows of different stacking aren't told apart. Wavenumbers are with the slab held still, so by the reduced mass the stretch of a bond to one of its atoms is too low, by up to about half where that atom is much the lighter.", "search": "The learned potential PET-MAD relaxed 112 starts, which were made by docking it at random sites. It then tried 96 changes to the lowest. Another learned potential relaxed 144 more starts. DFT relaxed 4 of the proposed structures.", "known_errors": ["Against 9 binding energies of H, O and small molecules on Ru, Rh and Ir, derived from measurements, the mean absolute error was 0.33 eV (29% of the mean size) in rev-vdW-DF2, 0.49 (43%) in r²SCAN+rVV10, 0.33 (29%) in optB88-vdW and 0.29 (25%) in RPBE. In rev-vdW-DF2, all of them were too strong. RPBE's error is mostly that of NH₃ and two alkanes, which it binds too weakly or not at all. In rev-vdW-DF2, 7 differences between them of over 0.2 eV (0.61 on average) were 25% off, and 100% had the right sign. So rev-vdW-DF2 missed our pass mark (0.2 eV and 25%, with differences under 50% off and 85% right in sign). Trends between faces are barely tested. No measured case had a halogen, a precursor or a large ligand, or was on Mo or a compound.", "A random 75 early fragments were searched again, about three times as hard and from another seed. In rev-vdW-DF2 that found a state over 0.1 eV lower (3% of a mean formation energy) in 6 of them, by at most 0.8 eV. The larger ones among them had had about 50 to 65 starts on PET-MAD, where later ones have 112."], "first_starts_that_became_something_else_on_PET-MAD": {"BHOC(CH3)(CHC(CH3)(O))* + H*": 53, "BOC(CH3)(CHC(CH3)(O))* + 2 H*": 48, "cyclo[BHOC(CH3)CHC(CH3)O]* + H*": 2, "cyclo[BH2OC(CH3)CHC(CH3)O]*": 1, "others": 1}, "in_rev-vdW-DF2": {"bonded": "B to 1 Pt; C to 1 Pt (×3); O to 1 Pt", "bonds_to_the_slab_Å": {"B1–Pt(s)": [2.37], "C5–Pt(s)": [2.31], "C10–Pt(s)": [2.19], "C12–Pt(s)": [2.24], "O17–Pt(s)": [2.09]}, "own_bonds_Å": {"B1–H2": 1.21, "B1–H3": 1.2, "B1–O4": 1.43, "O4–C5": 1.34, "C5–C6": 1.5, "C5–C10": 1.44, "C10–C12": 1.49, "C12–C13": 1.52, "C12–O17": 1.33}, "bader_charge_e": -0.1, "bader_charges_e": {"B1": 1.79, "O4": -1.28, "C5": 0.6, "C6": 0.03, "C10": -0.06, "C12": 0.64, "C13": 0.02, "O17": -0.95}, "work_function_eV": {"clean": 5.95, "with_it": 5.19}, "d_band_centre_of_the_bonded_atoms_when_clean_eV": -2.18, "largest_move_of_a_slab_atom_Å": 0.2, "wavenumbers_cm-1": "57 85 115 141 143 174 207 214 220 229 259 279 307 352 368 448 467 502 564 610 762 827 844 919 929 945 975 984 988 1042 1113 1143 1171 1240 1287 1338 1346 1384 1401 1409 1417 1424 2391 2518 2922 2925 2997 3001 3027 3030 3037", "poses_and_their_eV_above_it_on_the_structures_mesh": [["B to 1 Pt; C to 1 Pt (×3); O to 1 Pt", 0.0], ["B to 1 Pt; C to 1 Pt; O to 1 Pt", 0.0], ["C to 1 Pt (×2); O to 1 Pt", 0.01]], "structure_Å": "B1 0.00 0.00 2.43; H2 0.47 1.12 2.43; H3 0.65 -0.95 2.78; O4 -1.39 -0.15 2.71; C5 -2.33 0.77 2.46; C6 -2.14 2.13 3.07; H7 -2.15 2.01 4.17; H8 -2.93 2.83 2.77; H9 -1.16 2.56 2.80; C10 -3.66 0.33 2.14; H11 -4.45 1.04 2.37; C12 -4.12 -1.09 2.13; C13 -5.23 -1.43 3.10; H14 -5.66 -2.41 2.86; H15 -4.80 -1.47 4.12; H16 -6.03 -0.67 3.08; O17 -3.22 -2.06 1.98; Pt(s) -0.14 -0.35 0.10; Pt(s) -2.77 0.82 0.19; Pt(s) -5.04 -0.94 0.09; Pt(s) -2.42 -2.04 0.05"}, "run_times": ["a search for a fragment's poses with the learned potential PET-MAD (93 atoms): 1,104 s on 16 vCPUs (AMD EPYC).", "relaxations with a learned potential, and not DFT (93 atoms): 11 s on one shared H100.", "rev-vdW-DF2 relaxation of a slab, 5 runs (76 to 93 atoms): 85 to 576 s each on 16 vCPUs (AMD EPYC, Intel Xeon).", "rev-vdW-DF2 single point on a slab, with a search for lower electronic states, 4 runs (76 to 93 atoms): 26 to 546 s each on 16 vCPUs (AMD EPYC).", "r²SCAN+rVV10 single point on a slab, with a search for lower electronic states, 2 runs (76 to 93 atoms): 201 to 932 s each on 16 vCPUs (AMD EPYC, Intel Xeon).", "optB88-vdW single point on a slab, with a search for lower electronic states, 2 runs (76 to 93 atoms): 106 to 236 s each on 16 vCPUs (AMD EPYC, Intel Xeon).", "RPBE single point on a slab, with a search for lower electronic states, 2 runs (76 to 93 atoms): 88 to 139 s each on 16 vCPUs (Intel Xeon).", "rev-vdW-DF2 force constants of an adsorbate by finite differences in the DFT code, 3 runs (93 atoms): 828 to 1,240 s each on 16 vCPUs (AMD EPYC, Intel Xeon)."]}